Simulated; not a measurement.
{"formula": "C11H12O4", "space_group": "Cc", "property": "effective masses", "method": {"name": "r²SCAN+rVV10 without spin–orbit coupling or phonons, as the bare bands' conductivity masses, averaged over each edge's carriers at 300 K", "program": "The DFT code and BoltzTraP2 26.3.1"}, "notes": ["A carrier's mass is the harmonic mean over directions.", "The distance to the next band is the least at one k-point, among the states within 0.1 eV of the edge.", "A density-of-states mass gives the effective density of states at 300 K, and can lie under the conductivity mass where a band isn't parabolic.", "Coordinates of k are in the reciprocal axes of the conventional cell.", "The remaining notes are on the crystal's structure and ground state.", "In a crystal of molecules, the gap in r²SCAN+rVV10 was typically 35 to 45% narrower than by G₀W₀ in our tests."], "values": {"electron_mass_mₑ": 6.4, "electron_masses_by_direction_mₑ": {"along b": 4.1, "normal to the ab plane": 5.7, "along a": 22}, "electron_density_of_states_mass_mₑ": 8.6, "effective_density_of_conduction_states_at_300_K_per_cm3": 6.3e+20, "conduction_bottom_at": "zone-boundary point k = (0, 1, 0)", "distance_to_the_next_conduction_band_eV": 0.01, "hole_mass_mₑ": 18, "hole_masses_by_direction_mₑ": {"at 15° from the normal to the ab plane": 12, "along b": 20, "at 15° from a": 25}, "hole_density_of_states_mass_mₑ": 9.3, "effective_density_of_valence_states_at_300_K_per_cm3": 7.1e+20, "valence_top_at": "zone-boundary point k = (0, 1, 0)", "distance_to_the_next_valence_band_eV": 0.0}, "structure": {"cell": {"a": 5.337, "b": 18.243, "c": 9.433, "beta": 102.95}, "sites": [["C", "4a", 0, 0.0299, 0], ["C", "4a", 0.0053, 0.1039, 0.5825], ["C", "4a", 0.0212, 0.0491, 0.4602], ["C", "4a", 0.1006, 0.1462, 0.112], ["C", "4a", 0.1711, 0.0738, 0.0956], ["C", "4a", 0.194, 0.3707, 0.4372], ["C", "4a", 0.2186, 0.3814, 0.0576], ["C", "4a", 0.2668, 0.4382, 0.8466], ["C", "4a", 0.2671, 0.4434, 0.4239], ["C", "4a", 0.3652, 0.3259, 0.5339], ["C", "4a", 0.3782, 0.2227, 0.8744], ["H", "4a", 0.001, 0.2373, 0.3372], ["H", "4a", 0.0887, 0.082, 0.6904], ["H", "4a", 0.1078, 0.1543, 0.5688], ["H", "4a", 0.1181, 0.4244, 0.104], ["H", "4a", 0.1892, 0.0588, 0.4147], ["H", "4a", 0.1697, 0.3281, 0.0956], ["H", "4a", 0.1834, 0.2259, 0.808], ["H", "4a", 0.2823, 0.4227, 0.7374], ["H", "4a", 0.3527, 0.0521, 0.1549], ["H", "4a", 0.3189, 0.2691, 0.5491], ["H", "4a", 0.3951, 0.166, 0.2684], ["H", "4a", 0.3744, 0.2324, 0.9881], ["O", "4a", 0.1214, 0.4939, 0.3337], ["O", "4a", 0.1327, 0.3823, 0.9], ["O", "4a", 0.2593, 0.1935, 0.2028], ["O", "4a", 0.4639, 0.1499, 0.8554]], "relaxed_in": "r²SCAN+rVV10", "starting_structure": "a measured one from the Crystallography Open Database"}, "ground_state": {"method": "r²SCAN+rVV10", "program": "dft", "energy_above_hull_meV_per_atom": 227, "magnetic_order": "none"}, "notes_on_the_results": {"notes": ["The remaining notes are on the crystal's structure and ground state.", "Its volume ends 5% smaller than in the measured structure from which it began. The calculation leaves out thermal and zero-point expansion."], "on_the_method": {"known_error": "We have no test on crystals of molecules or on bands as narrow as its electrons' and holes', whose masses depend strongly on the functional, and whose real carriers often hop as small polarons."}}, "run_times": {"this_property": ["r²SCAN+rVV10 single point with band energies, 5 runs (54 atoms, 24 k-points): from 13 s (bands at 53 k-points) to 1.8 min (bands at 320 k-points) on 16 vCPUs (AMD EPYC), summing to 4.6 min.", "BoltzTraP2, band interpolation and Boltzmann transport (54 atoms, 4 bands, 352 irreducible k-points): 4 s on 4 vCPUs (AMD EPYC).", "Together these used 74 vCPU-minutes."]}}